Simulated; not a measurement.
{"title": "V dissolved in Ti₂N", "series": ["Guests in Ti₂N, between the sites", "Guests in Ti₂N, on the Ti site", "V in conducting nitrides, between the sites", "V in conducting nitrides, on a metal's site"], "method": "Plane-wave PAW DFT in our DFT code, in a neutral periodic cell of the ideal crystal, of fixed size, at 0 K, with no zero-point energy or spin–orbit coupling. The learned potential PET-MAD-S 1.6 proposed starting structures, and gives none of the values. r²SCAN relaxed them with quicker settings: a 2×2×2 k-mesh, a smearing of 0.2 eV, coarser grids, larger cores for a host's late metals, and plane waves that fade out around 390 eV. r²SCAN's energies are single points at those structures, on a 6×6×6 mesh (interpolated from a coarser one) with that cutoff at 510 eV and a search for lower electronic and magnetic states, and are extrapolated from a smearing of 0.1 eV to none. PBEsol, RPBE and optB86b-vdW gave single points on the coarse mesh, with spin only where r²SCAN has moments and with those structures stretched to each one's own lattice, and take r²SCAN's correction for the mesh.", "definitions": "A solution energy is that of putting one guest atom in the crystal, and is positive where that costs energy. The guest comes from body-centred cubic V. A removed host atom goes to a reservoir at either of two limits. Each is where the host meets that pure element (hexagonal close-packed Ti; N₂ gas) or, if that comes first, where the other element's vacancies cost nothing. Each method has its own limits, which are named as in r²SCAN. These are outer bounds, which ignore antisites, the host's other compounds and any that the guest would form. A relaxation volume is by how much the defect would swell the crystal at a fixed shape (which the bulk modulus also assumes), from the cell's pressure. The strain energy is roughly what that swelling would take off the solution energy, and hasn't been taken off. A route's highest saddle includes the making of any vacancy, and so is its activation energy in equilibrium, along its easiest direction. Routes and sites that aren't listed aren't compared, and may be lower.", "known_errors": "These solution energies haven't been checked against measurements. Interstitials' barriers in compounds haven't been checked against measurements. In compounds, activation energies were on average 51% off the measured ones, and 9 of 10 were too high. That misses our mark for the values. In tests, a final mesh 1.6 times as dense moved 9 solution energies by 0.03 eV on average (0.9% of their size, and 0.06 eV at most). Cells of twice the size moved 15 solution energies by 0.05 eV on average (1.4% of their size, and 0.19 eV at most). VASP in our DFT code's place moved 9 solution energies by 0.01 eV on average (0.3% of their size, and 0.03 eV at most).", "host": {"name": "Ti₂N", "structure": "anti-rutile", "space_group": "P4_2/mnm (136)", "r²SCAN lattice constants, Å": [4.935, 4.935, 3.023], "r²SCAN bulk modulus, GPa": 217, "supercell": "96 sites, at least 11.57 Å from their images", "formation energy, eV per atom": {"r²SCAN": -1.47, "PBEsol": -1.47, "RPBE": -1.18, "optB86b-vdW": -1.45}, "r²SCAN chemical potentials, in eV from the pure elements'": {"Ti-rich": {"Ti": 0.0, "N": -4.4}, "N-rich": {"Ti": -2.2, "N": 0.0}}}, "sites": {"on the Ti site": {"solution energy, eV": {"against pure Ti": {"r²SCAN": 0.69, "PBEsol": 0.64, "RPBE": 0.62, "optB86b-vdW": 0.65}, "Ti-rich": {"r²SCAN": 0.69, "PBEsol": 0.64, "RPBE": 0.62, "optB86b-vdW": 0.65}, "N-rich": {"r²SCAN": -1.51, "PBEsol": -1.56, "RPBE": -1.16, "optB86b-vdW": -1.52}}, "agreement": "r²SCAN, PBEsol, RPBE and optB86b-vdW put its value against pure Ti from 0.62 to 0.69 eV, a spread of 10% of r²SCAN's value.", "in r²SCAN": {"guest's nearest atoms' distances, Å": {"N": [2.03, 2.04, 2.04]}, "guest's moment, μB": 0.0, "relaxation volume, Å³": -2.9, "those distances in the perfect crystal, Å": {"N": [2.07, 2.07, 2.07]}, "guest's distance from the site, Å": 0.01, "largest move of a host atom, Å": 0.06, "strain energy of the fixed cell, eV": 0.0, "atoms around the guest (x y z from it, Å)": "N -1.43 -1.43 0.00; N 0.98 0.98 -1.49; N 0.98 0.98 1.49; Ti 1.98 1.98 0.00; Ti 2.44 -0.49 -1.50; Ti 2.44 -0.49 1.50; Ti -0.49 2.44 1.50; Ti -0.49 2.44 -1.50; Ti -2.45 -0.45 -1.51; Ti -0.45 -2.45 -1.51; Ti -2.45 -0.45 1.51; Ti -0.45 -2.45 1.51; Ti -0.01 -0.01 -3.02; Ti -0.01 -0.01 3.02"}}, "added, as an interstitial": {"solution energy, eV": {"r²SCAN": 4.73, "PBEsol": 4.51, "RPBE": 4.65, "optB86b-vdW": 4.37}, "agreement": "r²SCAN, PBEsol, RPBE and optB86b-vdW put it from 4.37 to 4.73 eV, a spread of 8% of r²SCAN's value.", "in r²SCAN": {"form": "The guest lies off the sites, 1.25 Å from the nearest. Empty or shared site: Ti (1.2 Å from the guest). An atom of Ti lies off the sites, 1.95 Å from the guest.", "guest's nearest atoms' distances, Å": {"Ti": [1.95, 2.34, 2.34, 2.51], "N": [2.18, 2.18]}, "guest's moment, μB": 0.0, "relaxation volume, Å³": 10.5, "atoms around the guest (x y z from it, Å)": "Ti 1.65 1.04 0.00; N 0.06 1.64 -1.43; N 0.06 1.64 1.43; Ti -1.69 0.37 -1.58; Ti -1.69 0.37 1.58; Ti -1.01 -2.30 0.00; N -2.50 -0.77 0.00; Ti 1.54 -1.77 1.46; Ti 1.54 -1.77 -1.46; N 2.68 -0.78 0.00; Ti -0.96 2.72 0.00; Ti 1.01 0.69 2.95; Ti 1.01 0.69 -2.95", "strain energy of the fixed cell, eV": 0.06}}}, "compared": {"Ti-rich": {"lowest of these sites": {"r²SCAN": "Ti site", "PBEsol": "Ti site", "RPBE": "Ti site", "optB86b-vdW": "Ti site"}, "each route's highest saddle over the guest on its lowest site, eV": {"as an interstitial": {"r²SCAN": 4.44, "PBEsol": 4.21, "RPBE": 4.34, "optB86b-vdW": 4.03}, "by Ti vacancies": {"r²SCAN": 6.44, "PBEsol": 6.86, "RPBE": 6.01, "optB86b-vdW": 6.58}}, "lowest of these routes": {"r²SCAN": "as an interstitial", "PBEsol": "as an interstitial", "RPBE": "as an interstitial", "optB86b-vdW": "as an interstitial"}}, "N-rich": {"lowest of these sites": {"r²SCAN": "Ti site", "PBEsol": "Ti site", "RPBE": "Ti site", "optB86b-vdW": "Ti site"}, "each route's highest saddle over the guest on its lowest site, eV": {"as an interstitial": {"r²SCAN": 6.64, "PBEsol": 6.42, "RPBE": 6.12, "optB86b-vdW": 6.21}, "by Ti vacancies": {"r²SCAN": 4.24, "PBEsol": 4.65, "RPBE": 4.23, "optB86b-vdW": 4.4}}, "lowest of these routes": {"r²SCAN": "by Ti vacancies", "PBEsol": "by Ti vacancies", "RPBE": "by Ti vacancies", "optB86b-vdW": "by Ti vacancies"}}}, "run_times": ["r²SCAN relaxation of the perfect supercell, in our DFT code (96 atoms): 59 s on 16 vCPUs (AMD EPYC).", "r²SCAN single points at the full cutoff, on the fine mesh with a search for lower electronic states, and on the coarse mesh, in our DFT code (96 atoms): 1,086 s on 16 vCPUs (Intel Xeon).", "single points in PBEsol, RPBE, optB86b-vdW, in our DFT code (96 atoms): 85 s on 8 vCPUs (AMD EPYC).", "relaxations of a reference crystal or molecule in each functional, in our DFT code, 8 runs (1 to 6 atoms): 7 to 43 s each on 8 vCPUs (AMD EPYC).", "a search for single sites' forms with the learned potential PET-MAD-S 1.6, which only proposes structures (96 atoms): 74 s on 4 vCPUs (AMD EPYC).", "r²SCAN relaxations of one site, in our DFT code (96 atoms): 316 s on 8 vCPUs (AMD EPYC 9755).", "r²SCAN single points at the full cutoff, on the fine mesh with a search for lower electronic states, and on the coarse mesh, in our DFT code, 8 runs (96 to 97 atoms): 27 to 60 s each on one H100.", "single points in PBEsol, RPBE, optB86b-vdW, in our DFT code, 2 runs (96 to 97 atoms): 10 to 59 s each on one H100.", "a search for forms and paths with the learned potential PET-MAD-S 1.6, which only proposes structures (97 atoms): 1,185 s on 8 vCPUs (AMD EPYC).", "a stretch of the search for the lowest path, which is many r²SCAN relaxations and elastic bands, in our DFT code (97 atoms): 1,447 s on one H100."]}